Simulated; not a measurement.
{"material": "Pm-3n Nb₃Ge(111) on Fm-3m Ir(111)", "family": "joints between two conductors", "design": {"substrate": "Ir", "film": "Nb3Ge", "fit": 1}, "method": "One abrupt interface between two stoichiometric slabs in vacuum, at 0 K, with the film strained to the substrate. Indices are on the axes of each space group's standard setting. Each crystal was relaxed beforehand in r²SCAN+rVV10 in VASP. The learned potential PET-MAD ranked its faces and endings, and with D3 chose the arrangement, and but for magnetic metals and some other magnets set the film's thinning and inner displacements and each slab's far face, which DFT holds as they are. r²SCAN+rVV10 in our DFT code (PAW, 480 eV, dipole correction) relaxed up to 6 Å on each side of the interface, and the same atoms of each slab alone, for up to three pairs of endings. The values are those of the pair with the highest work of separation less the cost of its two cuts, which is the potential's less what the bare slabs gain in DFT.", "check_against_measurements": {"summary": "The works were compared with published values for 30 pairs. The 6 pairs of solid elements, whose values rest on estimated surface energies, were 0.27 J/m² off (root mean square), but the 24 of a metal on a carbide, nitride or boride, mostly measured as liquid drops and then raised by 28% (the median by which the solid metals' calculated surface energies exceed their liquids' measured surface tensions), were 1.3 J/m² too high on average, and their differences hardly beat predicting none (1.15 against 1.26 J/m²). The work functions of 41 faces, nearly all of elements, were 0.31 eV off, and 0.11 eV too low on average. Works between other compounds, and the distance, are unchecked. About a fifth of the library was added after this comparison: most of its magnets, ordered alloys and semimetals, every crystal of over 24 atoms, and those with Pr, Nd or a noble gas.", "properties": {"work of separation": {"bar": "missed, with an error in a change of 1.18 J/m², against a bar of 0.45 and 1.44 for predicting no change", "least_change_taken_as_resolved": "1.45 J/m²"}, "contact potential": {"bar": "missed, with an error in a change of 0.41 eV, against a bar of 0.30 and 0.82 for predicting no change", "least_change_taken_as_resolved": "0.45 eV"}}}, "warnings": ["Nothing tests how far the two crystals would react in time, or whether this interface could be grown. Other faces, endings or oxygen contents can give very different values."], "caution": "Some of these results are doubtful; see the notes after them.", "substrate": {"formula": "Ir", "space_group": "Fm-3m", "lattice_lengths_A": [3.833, 3.833, 3.833], "face": "(111)", "cells_in_the_ending": 1, "outer_planes_before_relaxing": "Ir, Ir at 2.2 Å", "bare_work_function_eV": 5.62}, "film": {"formula": "Nb3Ge", "space_group": "Pm-3n", "lattice_lengths_A": [5.134, 5.134, 5.134], "face": "(111)", "cells_in_the_ending": 1, "outer_planes_before_relaxing": "Nb₃, Ge at 0.7 Å, Nb₃ at 1.5 Å, Ge at 2.2 Å", "on_the_relaxed_bare_face": "each element's outermost atom lies at a depth of 0.0 Å for Nb and 0.7 Å for Ge", "note": "The lattice lengths are the unstrained crystal's, and the bare levels the strained film's.", "bare_work_function_eV": 3.67}, "fit": "1 cell of Nb₃Ge(111) on 7 of Ir(111), with [1-10] along [2-31], in 44.5 Å² and 74 atoms; the film is strained by −1.2% and −1.2% in the plane and +1.1% along its normal", "values": {"work_of_separation_J_per_m2": 4.8, "shortest_distance_across_A": 2.55, "contact_potential_eV": -1.96}, "standard_errors": {"work_of_separation_J_per_m2": 0.06, "contact_potential_eV": 0.14, "shortest_distance_across_A": 0.01}, "definitions": {"work_of_separation_J_per_m2": "The energy to part the interface into two relaxed slabs, with the film still strained.", "shortest_distance_across_A": "The shortest distance between an atom of the substrate and one of the film.", "contact_potential_eV": "The film's work function less the substrate's, on the bare faces that join.", "standard_errors": "Rough allowances for tied endings, a field in a slab, charge in r²SCAN's bands or a semimetal's gap on the k-mesh. They aren't statistical, and leave out the method's own error."}, "search": ["the learned potential PET-MAD, with D3's dispersion, relaxed 64 placings of 2 pairs of endings, and has a work of separation of 5.27 J/m² for this one", "Nb₃Ge ends, before relaxing and in one cell of its face, in Nb₃, Ge at 0.7 Å, Nb₃ at 1.5 Å, Ge at 2.2 Å"], "other_endings": ["in the same DFT with Nb₃Ge ending in Ge, Nb₃ at 0.7 Å, Ge at 1.5 Å, Nb₃ at 2.2 Å, which ranks 0.14 J/m² behind: contact potential −1.69 eV and work of separation 4.68 J/m², with a bare work function of 3.94 eV for Nb₃Ge and Ge–Ir nearest across (its joined cell's furthest atom, of Nb, moved 0.33 Å)", "another pair of endings ties with the first, in this ranking or in the potential's alone, so its values could have come first"], "bonding": "shortest distance across 2.55 Å (Nb–Ir, the film's atom first); contacts within 1.17 times their covalent radii and 0.7 Å of both atoms' shortest: Nb–Ir 33.7 per nm² at 2.55–3.02 Å", "structure": {"cell_A": [[-1.355, 7.041, 0.0], [-5.42, -4.694, 0.0], [0.0, 0.0, 38.4]], "symbols": "Ir Ir Ir Ir Ir Ir Ir Ir Ir Ir Ir Ir Ir Ir Ir Ir Ir Ir Ir Ir Ir Ir Ir Ir Ir Ir Ir Ir Ir Ir Ir Ir Ir Ir Ir Ir Ir Ir Ir Ir Ir Ir Ge Nb Nb Nb Ge Nb Nb Nb Ge Nb Nb Nb Ge Nb Nb Nb Ge Nb Nb Nb Ge Nb Nb Nb Ge Nb Nb Nb Ge Nb Nb Nb", "substrate_atoms": 42, "positions_from_the_learned_potential_A": [[-2.71, -1.57, 7.21], [-4.06, -0.78, 9.38], [-4.07, -2.35, 11.58], [-2.7, -1.57, 13.8], [-4.07, -0.78, 15.96], [-4.15, -2.32, 18.18], [-4.06, 0.78, 7.21], [-5.42, 1.56, 9.38], [-5.42, 0.0, 11.58], [-4.06, 0.79, 13.8], [-5.45, 1.58, 16.0], [-5.36, 0.06, 18.18], [-1.35, 0.78, 7.21], [-2.71, 1.56, 9.38], [-2.71, 0.0, 11.58], [-1.35, 0.79, 13.79], [-2.69, 1.56, 16.04], [-2.69, -0.08, 18.18], [-2.71, 3.13, 7.21], [-4.06, 3.91, 9.38], [-4.07, 2.35, 11.58], [-2.71, 3.13, 13.84], [-4.08, 3.9, 16.04], [-4.13, 2.33, 18.25], [-5.42, 3.13, 7.21], [-5.42, -3.13, 9.38], [0.0, 0.0, 11.58], [-5.41, 3.13, 13.79], [-5.42, -3.16, 16.0], [-6.76, 2.35, 19.6], [-5.42, -1.57, 7.21], [-1.35, 3.91, 9.38], [-1.36, 2.35, 11.58], [-5.43, -1.57, 13.81], [-1.36, 3.94, 16.04], [-1.3, 2.3, 18.25], [-1.35, 5.48, 7.21], [-1.35, -0.78, 9.38], [-2.71, 4.69, 11.58], [-1.36, 5.47, 13.79], [-1.33, -0.76, 16.0], [-2.69, 4.77, 18.25], [-2.72, 3.13, 31.19], [-5.12, 1.62, 30.6], [-1.46, -1.06, 30.6], [-5.61, -2.9, 30.59], [-4.06, -0.78, 29.73], [-4.45, 3.67, 29.2], [-1.37, 4.37, 29.2], [-2.3, 1.36, 29.2], [-6.77, 2.35, 28.39], [-2.34, -1.39, 27.68], [-5.44, -1.97, 27.68], [-4.4, 1.01, 27.68], [-2.7, 3.13, 26.94], [-1.69, 0.6, 26.18], [-5.4, 3.51, 26.18], [-1.02, 5.28, 26.18], [-4.06, -0.78, 25.45], [-1.01, 2.53, 24.69], [-4.07, 1.96, 24.69], [-3.03, 4.9, 24.69], [-6.77, 2.35, 23.96], [-5.77, -0.15, 23.22], [-2.65, 0.39, 23.22], [-3.74, -2.58, 23.22], [-2.7, 3.13, 22.49], [-5.08, 1.8, 21.64], [-2.67, 5.87, 21.64], [-0.35, 1.74, 21.64], [-4.06, -0.78, 21.24], [-4.3, 3.93, 20.3], [-1.21, 4.12, 20.29], [-2.59, 1.35, 20.3]], "relaxed_positions_A": [[-2.71, -1.57, 7.21], [-4.06, -0.78, 9.38], [-4.07, -2.35, 11.58], [-2.7, -1.57, 13.8], [-4.06, -0.78, 15.96], [-4.16, -2.33, 18.18], [-4.06, 0.78, 7.21], [-5.42, 1.56, 9.38], [-5.42, 0.0, 11.58], [-4.06, 0.79, 13.8], [-5.44, 1.58, 15.99], [-5.36, 0.07, 18.18], [-1.35, 0.78, 7.21], [-2.71, 1.56, 9.38], [-2.71, 0.0, 11.58], [-1.35, 0.79, 13.79], [-2.7, 1.56, 16.02], [-2.68, -0.08, 18.18], [-2.71, 3.13, 7.21], [-4.06, 3.91, 9.38], [-4.07, 2.35, 11.58], [-2.71, 3.13, 13.82], [-4.08, 3.9, 16.02], [-4.13, 2.34, 18.23], [-5.42, 3.13, 7.21], [-5.42, -3.13, 9.38], [0.0, 0.0, 11.58], [-5.42, 3.13, 13.79], [-5.42, -3.16, 15.99], [-6.75, 2.35, 19.66], [-5.42, -1.57, 7.21], [-1.35, 3.91, 9.38], [-1.36, 2.35, 11.58], [-5.42, -1.57, 13.8], [-1.36, 3.93, 16.02], [-1.32, 2.3, 18.23], [-1.35, 5.48, 7.21], [-1.35, -0.78, 9.38], [-2.71, 4.69, 11.58], [-1.36, 5.48, 13.79], [-1.33, -0.77, 15.99], [-2.69, 4.75, 18.24], [-2.71, 3.13, 31.26], [-5.12, 1.62, 30.67], [-1.46, -1.06, 30.67], [-5.6, -2.9, 30.67], [-4.06, -0.78, 29.8], [-4.44, 3.67, 29.27], [-1.37, 4.37, 29.27], [-2.3, 1.36, 29.27], [-6.77, 2.35, 28.46], [-2.34, -1.38, 27.76], [-5.44, -1.97, 27.76], [-4.4, 1.01, 27.75], [-2.7, 3.13, 27.01], [-1.69, 0.6, 26.26], [-5.4, 3.51, 26.26], [-1.02, 5.28, 26.26], [-4.06, -0.78, 25.52], [-0.99, 2.54, 24.75], [-4.07, 1.94, 24.75], [-3.05, 4.91, 24.75], [-6.77, 2.35, 24.05], [-5.81, -0.15, 23.27], [-2.64, 0.41, 23.27], [-3.73, -2.61, 23.26], [-2.7, 3.13, 22.52], [-5.09, 1.81, 21.72], [-2.66, 5.85, 21.71], [-0.37, 1.73, 21.72], [-4.06, -0.78, 21.32], [-4.31, 3.95, 20.3], [-1.2, 4.1, 20.3], [-2.61, 1.34, 20.3]], "largest_force_eV_per_A": 0.054}, "notes_on_the_results": {"warnings": ["The joined cell has rearranged, moving an atom of Ir in Ir by 1.4 Å, and another search could end elsewhere."]}, "run_times": ["structure search with the learned potential PET-MAD and D3 (74 atoms): 206 s on 16 vCPUs (AMD EPYC).", "r²SCAN+rVV10 relaxation of a slab in our DFT code, 5 runs (32 to 74 atoms): 61 to 431 s each on 16 vCPUs (AMD EPYC, Intel Xeon).", "r²SCAN+rVV10 single point of a slab in our DFT code, 5 runs (32 to 74 atoms): 42 to 338 s each on 16 vCPUs (AMD EPYC)."]}